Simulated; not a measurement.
{"formula": "Nb6VSn", "space_group": "Pm-3", "property": "magnetocrystalline anisotropy and orbital moments", "method": {"name": "r²SCAN with spin–orbit coupling, by second variation with a local stand-in for r²SCAN's exchange–correlation kernel in the spins' response", "program": "dft", "known_error": "We haven't tested its orbital moments against measurements."}, "notes": ["Orbital moments are means over a site's atoms, within atomic spheres, in second variation, and positive where parallel to the atom's spin.", "The finest k-mesh has 250 points, with 88 empty bands and a smearing of 0.1 eV.", "The remaining notes are on the crystal's structure and ground state.", "r²SCAN can give a metal moments that are too large, or that the real one lacks, and can choose the wrong order."], "structure": {"cell": {"a": 5.237}, "sites": [["Nb", "6f", 0.2401, 0, 0.5], ["V", "1a", 0, 0, 0], ["Sn", "1b", 0.5, 0.5, 0.5]], "relaxed_in": "r²SCAN", "starting_structure": "a calculated one from the Alexandria database"}, "values": {"anisotropy_constant_MJ_per_m3": null, "spin_magnetisation_T": 0.06, "orbital_moments_μB": {"spins along a": {"Nb": -0.002, "V": -0.037}}}, "ground_state": {"method": "r²SCAN", "program": "dft", "energy_above_hull_meV_per_atom": 6, "magnetic_order": "ferromagnetic"}, "notes_on_the_results": {"notes": ["Spin–orbit coupling is added to the collinear state by second variation. In r²SCAN the spin moments within atomic spheres are Nb −0.06, V 1.24 μB.", "The crystal and its order are cubic, so to second order in the coupling no direction is favoured. The fourth-order constant that is left isn't calculated. In a metal it is usually some hundredths of a MJ/m³, but can be much more where an atom has a large orbital moment."]}, "run_times": {"this_property": ["r²SCAN single point with force-theorem magnetic anisotropy (8 atoms, 250 k-points, spin-polarised): 25 s on 4 vCPUs (AMD EPYC)."]}}